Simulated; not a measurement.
{"formula": "Zr6MnFe5", "space_group": "Immm", "property": "magnetocrystalline anisotropy and orbital moments", "method": {"name": "r²SCAN with spin–orbit coupling, in the projected form, by second variation, summed by tetrahedra", "program": "dft", "known_error": "On 20 ferromagnetic metals in our tests, given their measured structures and orders, it had the measured easy direction for 16 and the anisotropy constant within a factor of two for 10, but another order can reverse its sign. r²SCAN has no unique form for spins that can tilt. On 60 random magnets with small cells, in the DFT code but with smearing, older PAW data and coarser k-meshes, the spin–orbit part in its multicollinear form, which we trust less, differed from the projected form's by a median of 21%, and had the other sign for 6. In the projected form, second variation came within 10% of self-consistent runs for 56 of the 58 of those that had both."}, "notes": ["The anisotropy is for 0 K, and includes the dipolar energy. We haven't tested the orbital moments against measurements.", "An element's sites are numbered as they come in the structure.", "The remaining notes are on the crystal's structure and ground state.", "r²SCAN puts the magnetic metals Cr, Fe and Co too low in energy beside many of their compounds, so one that has been made can seem unstable, most of all where that element is among its competing phases.", "r²SCAN can give a metal moments that are too large, or that the real one lacks, and can choose the wrong order."], "caution": "Some of these results are doubtful; see the notes after them.", "structure": {"cell": {"a": 4.567, "b": 6.512, "c": 13.765}, "sites": [["Zr", "4g", 0, 0.2597, 0], ["Zr", "8l", 0, 0.2454, 0.3299], ["Mn", "2b", 0, 0.5, 0.5], ["Fe", "2c", 0.5, 0.5, 0], ["Fe", "4i", 0, 0, 0.1588], ["Fe", "4j", 0.5, 0, 0.3322]], "relaxed_in": "r²SCAN", "starting_structure": "a guess, made by putting other elements into a known structure and scaling its cell"}, "values": {"anisotropy_constant_MJ_per_m3": 0.014, "anisotropy_energy_meV_per_magnetic_atom": 0.003, "easy_axis": "c", "hard_axis": "b", "direction_is_clear_of_the_k_point_error": false, "spin_magnetisation_T": 0.4, "orbital_moments_μB": {"spins along c": {"Zr1": -0.021, "Zr2": -0.024, "Mn": -0.004, "Fe1": 0.044, "Fe2": 0.055, "Fe3": 0.05}, "spins along a": {"Zr1": -0.024, "Zr2": -0.024, "Mn": -0.005, "Fe1": 0.05, "Fe2": 0.055, "Fe3": 0.051}}}, "ground_state": {"method": "r²SCAN", "program": "dft", "energy_above_hull_meV_per_atom": 116, "magnetic_order": "ferrimagnetic"}, "notes_on_the_results": {"notes": ["Spin–orbit coupling is added to the collinear state by second variation. In r²SCAN the spin moments within atomic spheres are Zr1 −0.56, Zr2 −0.56, Mn 3.56, Fe1 2.03, Fe2 2.13, Fe3 1.89 μB. The magnetic atoms are taken to be those of Mn, Fe1, Fe2 and Fe3.", "The easiest direction comes out as c. Spins along a cost 0.0030 meV per magnetic atom more, and along b, the hardest, 0.0153. The barrier between the first two is K = 0.0140 MJ/m³, to within about 0.0322 from the k-points and how they are summed. K is too near its error, so which direction is easier isn't settled.", "In meV per magnetic atom, the energy along a less that along c is made of +0.0019 from spin–orbit coupling in second variation with smearing, +0.0022 from removing the smearing and −0.0011 from the dipolar fields between the atoms (without a sample's shape). Half the change in each element's spin–orbit energy is Zr +0.0012, Mn +0.0006, Fe −0.0018. That splits what two elements cause together equally between them, and would add up to the first part if second order were exact. Here the shares add up to +0.0000, which is far from it, so they are at best a rough guide to which element causes the anisotropy.", "Orbital moments are means over a site's atoms, projected on orthogonalised (Löwdin) atomic orbitals, in second variation, and positive where parallel to the atom's spin.", "The anisotropy field 2|K|/M would be 0.088 T and the hardness 0.33, but no field, magnetic hardness or energy product is given as a value, since K's sign isn't settled.", "The dipolar part is summed over the spin density of the run without spin–orbit coupling. It leaves out each atom's field on itself, taking an atom to be all the points that lie nearest to it.", "In its projected form, r²SCAN sees the spin density only along the direction that is being tested, so a tilt of the spins away from that direction has no exchange field.", "The finest k-mesh has 1,944 points. The directions' energies are summed on it by tetrahedra, which have no smearing but converge more slowly with the k-mesh. The density, the spin and orbital moments and the elements' shares have a Gaussian smearing of 0.1 eV. The PAW data and the cutoff, of 561 eV, are the defaults of the DFT code."]}, "run_times": {"this_property": ["r²SCAN single point (12 atoms, 243 k-points, spin-polarised): 58 s on 8 vCPUs (Intel Xeon).", "NumPy and SciPy, dipolar sum over the spin density: 11 s on 8 vCPUs (Intel Xeon).", "r²SCAN single point with force-theorem magnetic anisotropy, continued from the converged state (12 atoms, 243 k-points, 1,944-point k-mesh for the non-self-consistent bands, spin-polarised): 9.6 min on 8 vCPUs (Intel Xeon).", "Together these used 86 vCPU-minutes."]}}